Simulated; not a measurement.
{"formula": "In2O3", "space_group": "Ia-3", "property": "vacancy", "of": {"defect": "In vacancy", "site": ["In", "24d", 0.2839, 0, 0.25], "charge": 0}, "method": {"name": "r²SCAN supercell, relaxed in a fixed cell", "program": "dft", "known_error": "In 25 pure metals the vacancy's energy was 0.3 eV from the measured one on average and up to 1.1 eV off, and five vacancies other than O's in compounds with a gap were 0.2 to 1.1 eV too low; no alloy or metallic compound was checked, and of magnetic compounds only two oxides, whose O vacancies were 0.3 and 0.9 eV too high."}, "notes": ["It is in a supercell of 80 atoms that repeats every 10.2 Å.", "In the compound the chemical potential of In is at most its element's, and wherever it is lower, the vacancy costs less by as much.", "Only the neutral defect was calculated, though in a crystal with a gap a charged one may cost less.", "An element's sites are numbered in the order in which the structure lists them.", "The remaining notes are on the crystal's structure and ground state.", "The gap of an oxide of Zn, Cd, In or tetravalent Sn in r²SCAN is often half the real one."], "values": {"formation_energy_with_its_atom_put_in_its_element_eV": 8.54, "the_same_with_no_atom_moved_eV": 10.41, "element_as": "tetragonal In (space group I4/mmm)", "change_of_net_moment_muB": 1.0}, "structure": {"cell": {"a": 10.158}, "sites": [["In", "8a", 0, 0, 0], ["In", "24d", 0.2839, 0, 0.25], ["O", "48e", 0.0954, 0.1402, 0.6321]], "relaxed_in": "r²SCAN", "starting_structure": "a measured one from the Crystallography Open Database"}, "ground_state": {"method": "r²SCAN", "program": "dft", "energy_above_hull_meV_per_atom": 0, "magnetic_order": "none"}, "notes_on_the_results": {"notes": ["Of the sites that DFT relaxed, the cheapest is In2.", "Relaxing moves the nearest atoms: 6 O by between 0.25 Å inwards and 0.24 Å outwards. That counts only the distance from the site, and the whole move is up to 0.85 Å. The distances that shorten by 0.4 Å or more, to under 3.6 Å, are 1 O–O from 2.96 to 1.32 Å, 4 In–O from 4.02 to 3.35 Å and 2 In–O from 3.83 to 3.39 Å.", "The crystal's gap in r²SCAN is 1.66 eV, and the vacancy leaves 5.0 electrons in it, about 0.4 eV above the valence band. Further filled levels lie up to about 0.3 eV above the valence band.", "A learned potential (PET-OMat) gave DFT its first guesses. It also pushed the atoms around this vacancy to look for other minima, and the lowest that it reached in that way led DFT to the form that counts. Such a search can miss a still lower one. Six further starting structures for DFT had a new bond between two of the vacancy's anions. Those gave no clearly lower form. Also relaxed: In1 from a pushed guess, 0.85 eV higher (its largest move is O's 1.50 Å, its shortest new contact is O–O at 1.32 Å and its highest filled level lies about 0.6 eV above the valence band); In2 from a starting structure with bonded anions, 1.08 eV higher (its largest move is O's 1.57 Å, its shortest new contact is O–O at 1.33 Å and its highest filled level lies about 0.6 eV above the valence band); In1 from a starting structure with bonded anions, 1.08 eV higher (its largest move is O's 1.63 Å, its shortest new contact is O–O at 1.34 Å and its highest filled level lies about 0.5 eV above the valence band); In2 from its first guess, 1.23 eV higher; In1 from the undistorted crystal, 1.53 eV higher; In2 from a starting structure with bonded anions, 1.54 eV higher."]}, "run_times": {"this_property": ["The learned potential PET-OMat, relaxations of a supercell with a vacancy (79 atoms, 2 defect positions): 44 s on 16 vCPUs (Intel Xeon).", "r²SCAN relaxation in a fixed cell, 21 runs (2×2×2 k-mesh): from 27 s (79 atoms, 6 steps) to 2.5 min (79 atoms, spin-polarised, 10 steps) on 16 vCPUs (AMD EPYC), summing to 31 min.", "r²SCAN single point, 26 runs (79 atoms, spin-polarised): from 26 s to 2.0 min (both of those: 2×2×2 k-mesh) on 16 vCPUs (AMD EPYC), summing to 27 min.", "r²SCAN single point, 2 runs (40 atoms): 9 s (16 k-points) and 17 s (54 k-points) on 4 vCPUs (Intel Xeon 6975P-C).", "Together these used 16 vCPU-hours.", "Its runs, timed or not, include those on the perfect crystal, but not any shared ones behind its element's energy."]}}